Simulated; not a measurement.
{"formula": "Dy2Co3Si5", "space_group": "Ibam", "property": "relaxed structure and formation energy", "method": {"name": "r²SCAN", "program": "our DFT code", "known_error": "On magnetic metals in our tests, it missed measured formation enthalpies by 0.08 eV per atom and volumes by 2% on average. Its competing phases and elements may have used any of our builds. Put on one zero, their energies agreed within 0.13 meV per atom in nine of ten, but about one magnetic run in fifty ended in another state."}, "notes": ["A learned potential took the relaxation's first steps, and DFT finished it. No distortion of lower symmetry was looked for, except any that an order of spins or orbitals brings, so the crystal may be unstable against one.", "The hull is built from a list of measured and predicted phases of these elements, in the same method. Most of those were relaxed by a learned potential and then loosely by DFT, which in a few left the potential's cell as it was.", "The states at the Fermi level are averaged over about 0.1 eV.", "A label such as Co1 counts that element's sites, in the structure's order.", "The formation energy is relative to hcp Dy (taken without spin, though weak 5d moments would lower that metal by about 20 meV per atom in r²SCAN with 4f frozen), ferromagnetic fcc Co (lower in r²SCAN than its usual form) and diamond Si.", "Dy is calculated as trivalent, with its 4f electrons held in the core, so their moment and levels are left out. Its PAW file is pslibrary's, regenerated with an added f projector that was set by agreement with VASP.", "Holding 4f in the core leaves false steps in formation energy from one lanthanide to the next. The energy above the hull mostly cancels these steps. r²SCAN puts the magnetic metals Cr, Fe and Co too low in energy beside many of their compounds, so one that has been made can seem unstable, most of all where that element is among its competing phases. In our tests, the formation energies of CoSb, Co₂P, Zr₂Co, HfCo₂, FeGe, FeSi and Cr₃Si lay about 0.1 to 0.2 eV per atom above measured ones, but those of Pt's alloys with Cr or Fe (CrPt₃, FePt, FePt₃ and Fe₃Pt) lay about as far below. A frozen 4f shell overstates the lanthanides' contraction.", "r²SCAN can give a metal moments that are too large, or that the real one lacks, and can choose the wrong order."], "caution": "Some of these results are doubtful; see the notes after them.", "structure": {"cell": {"a": 9.438, "b": 11.209, "c": 5.519}, "sites": [["Dy", "8j", 0.234, 0.3663, 0], ["Co", "4a", 0, 0, 0.25], ["Co", "8j", 0.1089, 0.6379, 0], ["Si", "4b", 0.5, 0, 0.25], ["Si", "8g", 0, 0.2278, 0.25], ["Si", "8j", 0.1569, 0.1006, 0]], "relaxed_in": "r²SCAN", "before_relaxation": {"source": "a calculated one from the Materials Project", "space_group": "Ibam", "cell": {"a": 9.569, "b": 11.129, "c": 5.542}, "sites": [["Dy", "8j", 0.2353, 0.3672, 0], ["Co", "4a", 0, 0, 0.25], ["Co", "8j", 0.1121, 0.6362, 0], ["Si", "4b", 0.5, 0, 0.25], ["Si", "8g", 0, 0.2312, 0.25], ["Si", "8j", 0.1554, 0.1029, 0]]}}, "values": {"formation_energy_eV_per_atom": -0.724, "energy_above_hull_meV_per_atom": 0, "band_gap_eV": 0.0, "states_at_fermi_level_per_eV_per_atom": 0.46, "unenhanced_sommerfeld_coefficient_mJ_per_K2_per_mol_of_atoms": 1.08, "density_g_per_cm3": 7.31, "volume_Å3_per_atom": 14.6, "magnetic_order_without_4f_moments": "ferromagnetic", "kind_of_order_is_decided_in_this_method": true, "net_moment_without_4f_moments_μB_per_formula_unit": 0.61, "dimensions_of_bonding": 3, "is_polar": false, "nearest_neighbours_Å": {"Co–Si": 2.25, "Dy–Si": 2.82}, "neighbours": {"Dy": "10 Si at 2.82 to 3.07 Å and 7 Co at 2.96 to 3.27 Å", "Co1": "6 Si (4 at 2.32 and 2 at 2.55 Å), 2 Co at 2.76 Å and 4 Dy at 3.23 Å", "Co2": "5 Si (1 at 2.25, 2 at 2.29 and 2 at 2.31 Å) and 5 Dy at 2.96 to 3.27 Å", "Si1": "4 Co at 2.31 Å, 2 Si at 2.76 Å and 4 Dy at 3.00 Å", "Si2": "3 Co (2 at 2.29 and 1 at 2.55 Å), 4 Si (2 at 2.48 and 2 at 2.76 Å) and 4 Dy (2 at 3.03 and 2 at 3.05 Å)", "Si3": "3 Co (1 at 2.25 and 2 at 2.32 Å), 2 Si at 2.48 Å and 4 Dy (1 at 2.82, 2 at 2.97 and 1 at 3.07 Å)"}, "shortest_distances_of_other_pairs_Å": {"Dy–Dy": 3.81}, "lowest_mixture_of_other_formulas": [{"formula": "DyCoSi2", "space_group": "P2_1/m", "share_of_atoms": 0.6, "formation_energy_eV_per_atom": -0.765, "structure_is_by_analogy": true}, {"formula": "DyCo2Si2", "space_group": "I4/mmm", "share_of_atoms": 0.25, "formation_energy_eV_per_atom": -0.773, "structure_is_from": "the Materials Project"}, {"formula": "CoSi2", "space_group": "Fm-3m", "share_of_atoms": 0.15, "formation_energy_eV_per_atom": -0.401, "structure_is_from": "the Materials Project"}], "energy_above_that_mixture_meV_per_atom": -11}, "measured": ["Measured on Dy2Co3Si5 (C2/c): volume 14.69 Å³/atom (diffraction)."], "notes_on_the_results": {"notes": ["Another structure of this formula, one from the Materials Project in space group C2/c, lies 5 meV per atom below the crystal, which counts as a tie, and has nearly the same volume.", "The relaxed crystal is itself among the listed phases, one from the Materials Project, and the Materials Project or the COD lists a sample in its space group."]}, "run_times": {"relaxation_and_ground_state": ["The learned potential PET-OMat, first guess at the structure, which DFT may not use (20 atoms): 9 s on 4 vCPUs (AMD EPYC).", "Our DFT code, r²SCAN single point (20 atoms, 45 k-points, spin-polarised): 29 s on 4 vCPUs (AMD EPYC).", "Our DFT code, r²SCAN single point, 12 runs: from 10 s (20 atoms, 192 k-points, light settings) to 2.9 min (80 atoms, 96 k-points, spin-polarised) on 16 vCPUs (AMD EPYC), summing to 9.9 min.", "Our DFT code, r²SCAN relaxation, 2 runs (spin-polarised): 25 s (20 atoms, 144 k-points, 5 steps) and 2.0 min (80 atoms, 36 k-points, 6 steps) on 16 vCPUs (AMD EPYC).", "Our DFT code, r²SCAN single point, 2 runs (spin-polarised, light settings): 2.3 min (40 atoms, 96 k-points) and 2.7 min (20 atoms, 192 k-points) on 16 vCPUs (AMD EPYC).", "Our DFT code, r²SCAN single point with band energies (20 atoms, 384 k-points, bands at 139 k-points, spin-polarised): 63 s on 16 vCPUs (AMD EPYC).", "Together these used 4.9 vCPU-hours."]}}